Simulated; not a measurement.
{"fragment": "cyclo[CH2CH2CH2CH2CH2CH2CH2CH]", "formula": "C8H15", "face": "IrAl(110)", "about": "Part of a network of reactions for the thermal atomic layer deposition of IrAl on itself. The slab was cut from the crystal at rev-vdW-DF2's lattice (a = 3.006 Å), and is 6.5 Å thick, with its lowest 50% of atoms held and Al and Ir outermost. In rev-vdW-DF2 it had the lowest surface energy, by only 1 to 3%, of 8 endings of 5 low-index faces that aren't polar, each in its smallest cell, at chemical potentials midway between those of the film's equilibria with its two neighbouring solids. In rev-vdW-DF2's tests of this slab with Cl, CO and an adatom, a finer k-mesh than the energies' moved an energy of adsorption by up to 0.04 eV (2.2%), a wider cell (where the site was the same) by 0.02 eV (1.0%), and more held layers by 0.08 eV (4.1%), where the percentages are of those energies' mean size.", "method": "Plane-wave PAW DFT. rev-vdW-DF2 made the structures and vibrations, from starts that learned potentials proposed, and r²SCAN+rVV10, optB88-vdW and RPBE are single points on those structures. optB88-vdW is close kin to rev-vdW-DF2, so their agreement shows little, and RPBE has no dispersion, so it binds large fragments too weakly. A star marks what is adsorbed. Each fragment is alone in its cell on a clean face, where a film that grows is crowded and rough. Energies are electronic, with no zero-point energy unless they say so. The slab is Al32Ir32, with its lowest 32 atoms held, in a cell of 1.02 nm² by 25 Å, with a dipole correction. Its k-mesh is 2×2 shifted for structures and 3×3 for energies, which are extrapolated from a Gaussian smearing of 0.2 eV. Each energy had a search for lower electronic states. rev-vdW-DF2's also tested for a magnet, and the other methods have spin only where it found one. Free molecules and solids were relaxed in rev-vdW-DF2 too, in cells and meshes of their own, and each method has one cutoff for them and the slab. Atoms count as bonded within 1.22 times the sum of their covalent radii plus 0.1 Å, and hollows of different stacking aren't told apart. Wavenumbers are with the slab held still, so by the reduced mass the stretch of a bond to one of its atoms is too low, by up to about half where that atom is much the lighter.", "search": "The learned potential PET-MAD relaxed 112 starts, which were made by docking it at random sites. It then tried 96 changes to the lowest. Another learned potential relaxed 144 more starts. DFT relaxed 5 of the proposed structures.", "known_errors": ["Against 9 binding energies of H, O and small molecules on Ru, Rh and Ir, derived from measurements, the mean absolute error was 0.33 eV (29% of the mean size) in rev-vdW-DF2, 0.49 (43%) in r²SCAN+rVV10, 0.33 (29%) in optB88-vdW and 0.29 (25%) in RPBE. In rev-vdW-DF2, all of them were too strong. RPBE's error is mostly that of NH₃ and two alkanes, which it binds too weakly or not at all. In rev-vdW-DF2, 7 differences between them of over 0.2 eV (0.61 on average) were 25% off, and 100% had the right sign. So rev-vdW-DF2 missed our pass mark (0.2 eV and 25%, with differences under 50% off and 85% right in sign). Trends between faces are barely tested. No measured case had a halogen, a precursor or a large ligand, or was on Mo or a compound.", "A random 75 early fragments were searched again, about three times as hard and from another seed. In rev-vdW-DF2 that found a state over 0.1 eV lower (3% of a mean formation energy) in 6 of them, by at most 0.8 eV. The larger ones among them had had about 50 to 65 starts on PET-MAD, where later ones have 112."], "first_starts_that_became_something_else_on_PET-MAD": {"cyclo[CH2CH2CH2CH2CH2CH2CHCH]* + H*": 7}, "formation_energy_eV": {"reaction": "8 CH4(g) → cyclo[CH2CH2CH2CH2CH2CH2CH2CH]* + 8.5 H2(g)", "rev-vdW-DF2": 5.4, "r²SCAN+rVV10": 6.04, "optB88-vdW": 5.37, "RPBE": 7.93, "range": "2.56 eV, 41% of their mean size (0.67 eV without RPBE)", "signs": "agree"}, "in_rev-vdW-DF2": {"bonded": "C to 1 Ir", "bonds_to_the_slab_Å": {"C1–Ir(s)": [2.22]}, "own_bonds_Å": {"C1–C3": 1.53, "C3–C6": 1.52, "C6–H7": 1.15, "C6–C9": 1.53, "C9–C12": 1.54, "C12–C15": 1.53, "C15–C18": 1.53, "C1–C21": 1.54, "C18–C21": 1.55}, "bader_charge_e": -0.16, "bader_charges_e": {"C1": -0.1, "C3": 0.04, "C6": 0.03, "C9": 0.04, "C12": 0.04, "C15": 0.05, "C18": 0.04, "C21": 0.03}, "work_function_eV": {"clean": 5.22, "with_it": 4.46}, "d_band_centre_of_the_bonded_atoms_when_clean_eV": -1.69, "largest_move_of_a_slab_atom_Å": 0.18, "wavenumbers_cm-1": "29 41 68 96 149 165 215 241 261 290 325 367 428 479 523 551 695 737 775 784 836 857 877 931 947 965 1007 1022 1050 1074 1086 1102 1115 1143 1186 1214 1226 1243 1248 1285 1287 1305 1316 1323 1331 1335 1339 1347 1407 1409 1430 1434 1443 1448 2393 2846 2868 2891 2894 2903 2911 2916 2922 2927 2930 2950 2954 2959 2964", "poses_and_their_eV_above_it_on_the_structures_mesh": [["C to 1 Ir", 0.0], ["C to 1 Ir", 0.11], ["C to 1 Ir", 0.15]], "structure_Å": "C1 0.00 0.00 2.15; H2 1.04 0.33 2.33; C3 -0.11 -1.35 2.87; H4 0.69 -2.02 2.50; H5 0.16 -1.18 3.93; C6 -1.41 -2.12 2.88; H7 -1.68 -2.41 1.80; H8 -1.24 -3.11 3.36; C9 -2.64 -1.47 3.51; H10 -3.04 -0.68 2.84; H11 -3.43 -2.23 3.55; C12 -2.41 -0.89 4.92; H13 -1.57 -1.42 5.41; H14 -3.30 -1.10 5.53; C15 -2.17 0.63 4.98; H16 -3.05 1.14 4.53; H17 -2.15 0.93 6.04; C18 -0.91 1.20 4.31; H19 -0.86 2.27 4.58; H20 0.00 0.74 4.74; C21 -0.88 1.11 2.77; H22 -0.49 2.07 2.38; H23 -1.92 1.06 2.40; Ir(s) -0.06 -0.06 -0.07"}, "run_times": ["a search for a fragment's poses with the learned potential PET-MAD (87 atoms): 407 s on 16 vCPUs (AMD EPYC).", "relaxations with a learned potential, and not DFT (87 atoms): 24 s on one shared H100.", "rev-vdW-DF2 relaxation of a slab, 6 runs (64 to 87 atoms): 18 to 256 s each on 16 vCPUs (AMD EPYC, Intel Xeon).", "rev-vdW-DF2 single point on a slab, with a search for lower electronic states, 3 runs (64 to 87 atoms): 13 to 220 s each on 16 vCPUs (AMD EPYC).", "r²SCAN+rVV10 single point on a slab, with a search for lower electronic states, 2 runs (64 to 87 atoms): 79 to 169 s each on 16 vCPUs (AMD EPYC).", "optB88-vdW single point on a slab, with a search for lower electronic states, 2 runs (64 to 87 atoms): 30 to 39 s each on 16 vCPUs (AMD EPYC).", "RPBE single point on a slab, with a search for lower electronic states, 2 runs (64 to 87 atoms): 19 to 67 s each on 16 vCPUs (AMD EPYC, Intel Xeon).", "rev-vdW-DF2 force constants of an adsorbate by finite differences in the DFT code, 4 runs (87 atoms): 400 to 1,662 s each on 16 vCPUs (AMD EPYC, Intel Xeon)."]}